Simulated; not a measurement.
{"formula": "CdAl4As4Se", "space_group": "R3m", "property": "point defect", "of": {"defect": "Cd vacancy"}, "method": {"name": "r²SCAN supercell at one k-point, searched from several starting structures in PBEsol, corrected for its size, and set against HSE06's band edges", "program": "VASP 6.6.1, with our DFT code for the band edges and the permittivity, and pydefect 0.10.1 for the correction", "known_error": "This sort of defect wasn't checked systematically, but donors' levels deeper than 0.1 eV were 0.4 eV from measured ones on average, and anion vacancies' 0.6 eV, and localised holes were up to 0.8 eV too deep; formation energies were 0.5 eV off for Schottky and Frenkel pairs, nearly all in halides, and a like calculation of neutral oxygen vacancies was 0.8 eV off."}, "notes": ["Charges from +2 to −2 were calculated, in a supercell of 70 atoms whose images lie 10.7 Å apart. There, at one mean-value k-point, away from Γ, VASP relaxed 22 defect structures with PBEsol, and then, with r²SCAN, the best at each charge that the defect held. A relaxation stops, often at its first step in the second functional, once it is predicted to gain under 4 meV more in the first or 8 meV in the second, and that gain is counted. One that runs out of steps may have up to 50 meV left. The size correction (after Kumagai and Oba) uses a static permittivity of 10.2 to 10.5 by axis.", "At a charge of 0 or above, the vacancy's holes can bond the anions around it in many ways. So further starting structures brought those anions together, or moved one towards the empty site. The most promising new structures, if any, were also relaxed in r²SCAN, and count where it finds them clearly lower. A still lower one isn't ruled out.", "Only the nearest neighbours are listed, so longer bonds may be left out.", "The remaining notes are on the crystal's structure and ground state.", "The gap in r²SCAN is typically 20 to 30% too narrow, by our tests."], "caution": "Some of these results are doubtful; see the notes after them.", "values": {"host_band_gap_eV": 2.24, "stable_charges": [0, -1, -2], "further_charges_may_be_stable": true, "transition_levels": [{"charges": "0/-1", "above_valence_band_eV": null, "below_conduction_band_eV": null}, {"charges": "-1/-2", "above_valence_band_eV": 1.08, "below_conduction_band_eV": 1.16, "kind": "hole localised at the defect"}], "formation_energy_with_fermi_level_at_valence_band_top_eV": {"0": null, "-1": 2.28, "-2": 3.36}, "formation_energy_with_fermi_level_in_mid_gap_eV": 1.12, "growth_for_these_energies": {"favours_the_defect": "most", "chemical_potentials_from_elements_at_0_K_eV": {"Cd": -0.6}, "in_equilibrium_with": ["the phases into which the crystal would decompose, in its place", "elemental As", "solid AlAs from the Materials Project", "solid CdSe from the Materials Project", "solid CdAl₂Se₄ from the Materials Project"]}, "opposite_growth": {"chemical_potentials_from_elements_at_0_K_eV": {"Cd": 0.0}, "in_equilibrium_with": ["the phases into which the crystal would decompose, in its place", "elemental Cd"], "adds_to_formation_energy_eV": 0.6}, "unpaired_electrons": {"-1": 1, "-2": 0}, "capture_of_a_carrier": {"charge_before": -1, "captures": "electron", "zero_phonon_line_eV": 1.16, "relaxation_energy_eV": 0.42, "mean_phonon_energy_meV": 26, "huang_rhys_factor": 16.4, "classical_barrier_to_nonradiative_capture_eV": 0.33, "emission_peak_if_radiative_eV": 0.74, "emission_width_at_300_K_eV": 0.36}}, "structure": {"cell": {"a": 4.05, "c": 50.354}, "sites": [["Cd", "3a", 0, 0, 0], ["Al", "3a", 0, 0, 0.1964], ["Al", "3a", 0, 0, 0.4], ["Al", "3a", 0, 0, 0.5944], ["Al", "3a", 0, 0, 0.7982], ["As", "3a", 0, 0, 0.0512], ["As", "3a", 0, 0, 0.2455], ["As", "3a", 0, 0, 0.4491], ["As", "3a", 0, 0, 0.8473], ["Se", "3a", 0, 0, 0.642]], "relaxed_in": "r²SCAN", "starting_structure": "a calculated one, made by putting other elements into a structure from the Materials Project or the Crystallography Open Database and relaxing it with the learned potential PET-OMat"}, "ground_state": {"method": "r²SCAN", "program": "our DFT code", "energy_above_hull_meV_per_atom": 11, "magnetic_order": "none"}, "notes_on_the_results": {"notes": ["Aligned by the mean electrostatic potential, HSE06's valence-band top lies 0.24 eV below r²SCAN's, and its conduction-band bottom 0.07 eV above r²SCAN's, whose gap is 1.93 eV with the supercell's settings. Unless it is said below, a deep level stays put while those edges move, so its depth changes by that edge's shift.", "The level (0/−1) isn't given: a further hole may well be held like the one before it, but this method can't show how deeply. At the level (−1/−2) the hole is localised on a single As (one with 3 Al neighbours). Its energy is taken from the orbital that it empties, in the distorted cell with that orbital filled, since r²SCAN would spread it out, and moves with the valence-band top from r²SCAN to HSE06. It isn't known whether the defect can turn positive.", "At a charge of −2, its nearest As (at first 2.58 Å away) moves about 0.25 Å inwards, and its 3 nearest Se (at first 2.65 Å away) move about 0.25 Å inwards. At a charge of −1 the defect has the localised hole. 68% of its orbital is on one As. The As's 3 bonds to Al, of 2.43 Å, lengthen by 0.03 Å. The As moves 0.38 Å relative to those neighbours.", "At a charge of 0 it or the atoms near it can rearrange, but the best such structure that was found misses being stable by 0.49 eV where it comes nearest: one Se atom nearby moves 1.9 Å towards the site, and then has 1 As at 2.47 Å and 2 Cd at 2.70 Å.", "These energies put the crystal 11 meV per atom above its competing phases of other formulas, which is within the functional's error, so it is taken as level with them, which narrows the chemical potentials' range or fixes them.", "At a charge of −1 the defect can capture an electron from the conduction-band bottom, which frees 1.16 eV. The atoms then move, by 4.3 amu^½ Å in mass-weighted distance, and give 0.42 eV to phonons, so the emission peaks at 0.74 eV. Of that relaxation, 0.02 eV is the correction for the cell's size, mostly for the ions' polarisation beyond it. The motion and its forces are only those within the cell. By the forces that set off that motion, the phonons' mean energy is 26 meV, and so the Huang–Rhys factor is 16. That makes the band 0.24 eV wide at half its height in the cold, and 0.36 eV at 300 K. The two states' parabolas cross 0.33 eV up, which is the classical barrier to capture without light. Any error in HSE06's gap passes into these energies. Stiff modes rule the phonons' mean energy, so the Huang–Rhys factor is a lower bound. In our tests in GaN, this method's emission peaks were 0.15 to 0.9 eV too low.", "These further numbers aren't settled. By r²SCAN's own states, at +2, +1, 0, −1 and −2, without the trapped one, (0/−1) lies 0.28 eV inside the valence band.", "With the Fermi level at the valence-band top, Al on Cd's site and a distant vacancy of Al together cost 0.5 eV less, so there this vacancy may turn into such a pair.", "These numbers aren't settled, and are only for information. With the Fermi level at the valence-band top, the formation energy came out at 2.19 eV or less at a charge of 0. A bound isn't a run's energy, but that of the next charge with a weakly bound carrier added.", "With the Fermi level at the valence-band top, the formation energy is 3.04 eV at a charge of +2 and 2.52 eV at +1. By these runs those charges are never stable, and in a larger cell the defect may not keep them.", "With the Fermi level less than 0.56 eV below the conduction-band bottom its energy is below zero, so it would form until it had pushed the Fermi level back."]}, "run_times": {"this_property": ["Our DFT code, r²SCAN single point (10 atoms, 49 k-points): 10 s on 4 vCPUs (AMD EPYC).", "Our DFT code, HSE06 single point with band energies (10 atoms, 49 k-points, bands at 1 k-point): 46 s on 16 vCPUs (AMD EPYC).", "Our DFT code, r²SCAN single point with band energies (10 atoms, 100 k-points, bands at 4 k-points): 12 s on 4 vCPUs (AMD EPYC).", "Our DFT code, r²SCAN DFPT Γ-point phonons, permittivity and Born charges with their ground state (10 atoms, 100 k-points, 675-point k-mesh for the density and further k-points of its own for the field's response): 54 s on 16 vCPUs (AMD EPYC).", "pydefect, finite-size charge corrections, 22 runs: 2 to 5 s each on 4 vCPUs, summing to 55 s.", "Its runs, timed or not, include those on the perfect crystal, and any on an element, but not those behind its hull of competing phases."]}}